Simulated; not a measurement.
{"formula": "Zr5AuBi3", "space_group": "P6_3/mcm", "property": "Mössbauer parameters", "of": {"nucleus": "197Au"}, "method": {"name": "r²SCAN", "program": "dft", "known_error": "In our tests on ten salts, and no alloy, its splittings missed the measured ones by 0.4 mm/s on average, and by as much where they were small."}, "notes": ["The parameters are for atoms at rest. They are calculated with harder PAW data than usual. Velocities are for the γ ray of 77.3 keV.", "Spin–orbit coupling is left out, which can move the gradients at and beside Au and Bi. In our tests it moved some heavy elements' by next to nothing, and Bi's in Bi₂Se₃ by over half.", "The line was fitted to shifts from −1.47 to +2.45 mm/s, so one outside that range may be further off."], "caution": "Some of these results are doubtful; see the notes after them.", "values": {"sites": {"Au": {"isomer_shift_mm_per_s": null, "quadrupole_splitting_mm_per_s": null}}}, "structure": {"cell": {"a": 8.881, "c": 5.965}, "sites": [["Zr", "4d", "1/3", "2/3", 0], ["Zr", "6g", 0.2722, 0, 0.25], ["Au", "2b", 0, 0, 0], ["Bi", "6g", 0.6164, 0, 0.25]], "relaxed_in": "r²SCAN", "starting_structure": "a guess, made by putting other elements into another crystal's structure, and relaxing or resizing it with learned potentials"}, "ground_state": {"method": "r²SCAN", "program": "dft", "energy_above_hull_meV_per_atom": 0, "magnetic_order": "none"}, "notes_on_the_results": {"notes": ["At Au the isomer shift comes out as +6.42 mm/s.", "At Au the quadrupole splitting comes out as 0.52 mm/s in size. That isn't given as a value, since a coarser mesh of k-points changes it by 0.24 mm/s.", "The isomer shift is against a source in Pt, from the density at the nucleus by a straight line that is fitted to the measured shifts of 12 sites. It misses those by nearly a fifth of their range, so the shift isn't given as a value."]}, "run_times": {"this_property": ["r²SCAN single point with electric field gradients, 2 runs (18 atoms, 800 eV cutoff): 35 s (324 k-points) and 39 s (539 k-points) on 16 vCPUs (AMD EPYC)."]}}